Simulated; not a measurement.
{"formula": "CsSbBrF3", "space_group": "P-1", "property": "band gap", "method": {"name": "HSE06, without phonons or spin–orbit coupling, but for the values that name the coupling", "program": "dft"}, "notes": ["HSE06's band edges were sought on its k-mesh, at points where the ground state's bands lie at or near their edges, and where its own levels pointed to a narrower gap. So a place that symmetry doesn't fix is usually taken from those bands, and is only rough.", "The change that spin–orbit coupling makes to the gap is from HSE06 made self-consistent with it.", "Coordinates of k are in the reciprocal axes of the conventional cell."], "values": {"band_gap_eV": 4.89, "gap_type": "indirect", "valence_top_at": "zone-boundary point k = (0, 0, 0.5)", "conduction_bottom_at": "zone-boundary point k = (0, 0.5, −0.5)", "least_direct_gap_eV": 5.03, "least_direct_gap_at": "near k = (0, 0.4, −0.45)", "band_gap_with_spin_orbit_eV": 4.81, "least_direct_gap_with_spin_orbit_eV": 4.95}, "structure": {"cell": {"a": 4.614, "b": 8.044, "c": 9.257, "alpha": 111.65, "beta": 99.09, "gamma": 103.37}, "sites": [["Cs", "2i", 0.0094, 0.1801, 0.3453], ["Sb", "2i", 0.3217, 0.6484, 0.203], ["Br", "2i", 0.4441, 0.268, 0.0631], ["F", "2i", 0.2302, 0.2774, 0.7118], ["F", "2i", 0.3097, 0.6164, 0.4043], ["F", "2i", 0.3895, 0.9197, 0.3184]], "relaxed_in": "r²SCAN", "starting_structure": "a calculated one from the Open Quantum Materials Database"}, "ground_state": {"method": "r²SCAN", "program": "dft", "energy_above_hull_meV_per_atom": 0, "band_gap_eV": 4.31, "band_gap_with_spin_orbit_eV": 4.22, "magnetic_order": "none"}, "notes_on_the_results": {"on_the_method": {"known_error": "In our tests on ten ionic halides to which it gave 4 to 6 eV, HSE06 was 1.1 to 2.6 eV narrower than the measured band gap."}}, "run_times": {"this_property": ["HSE06 single point with band energies, 2 runs (12 atoms): 8 s (16 k-points, bands at 2 k-points) and 22 s (24 k-points, bands at 8 k-points) on 16 vCPUs.", "HSE06+SOC single point with band energies (12 atoms, 16 k-points, bands at 2 k-points): 47 s on 16 vCPUs (AMD EPYC).", "Together these used 21 vCPU-minutes."]}}